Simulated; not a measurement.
{"formula": "Li3Ag3CuF8", "space_group": "C2/m", "property": "effective masses", "method": {"name": "r²SCAN without spin–orbit coupling or phonons, as the bare bands' conductivity masses, averaged over each edge's carriers at 300 K", "program": "The DFT code and BoltzTraP2 26.3.1"}, "notes": ["A carrier's mass is the harmonic mean over directions.", "The distance to the next band is the least at one k-point, among the states within 0.1 eV of the edge.", "The masses are averaged over magnetic domains.", "The moments are held in their order, which a real crystal may have lost at 300 K. Another order, even of nearly the same energy, can halve or double a heavy mass.", "Values are capped at 50 mₑ. A heavier mass is only rough, and the interpolation's noise can make it far too light.", "The remaining notes are on the crystal's structure and ground state.", "r²SCAN can choose the wrong magnetic order, or give one to a crystal that really has none."], "caution": "Some of these results are doubtful; see the notes after them.", "values": {"electron_mass_mₑ": 20, "electron_masses_by_direction_mₑ": {"at 3° from a": 12, "along b": 26, "at 3° from the normal to the ab plane": 40}, "electron_density_of_states_mass_mₑ": 12, "effective_density_of_conduction_states_at_300_K_per_cm3": 1.1e+21, "distance_to_the_next_conduction_band_of_its_spin_eV": 0.36, "hole_mass_mₑ": "over 50", "hole_masses_by_direction_mₑ": {"at 7° from the normal to the ab plane": "over 50", "along b": "over 50", "at 7° from a": "over 50"}, "hole_density_of_states_mass_mₑ": 20, "effective_density_of_valence_states_at_300_K_per_cm3": 2.2e+21, "distance_to_the_next_valence_band_of_its_spin_eV": 0.62}, "structure": {"cell": {"a": 10.112, "b": 6.005, "c": 7.121, "beta": 124.86}, "sites": [["Li", "2a", 0, 0, 0], ["Li", "4e", 0.25, 0.25, 0], ["Ag", "2d", 0, 0.5, 0.5], ["Ag", "4f", 0.25, 0.25, 0.5], ["Cu", "2b", 0, 0.5, 0], ["F", "4i", 0.2441, 0, 0.1823], ["F", "4i", 0.274, 0, 0.8188], ["F", "8j", 0.0079, 0.2429, 0.8098]], "relaxed_in": "r²SCAN", "starting_structure": "a calculated one from the Alexandria database"}, "ground_state": {"method": "r²SCAN", "program": "dft", "energy_above_hull_meV_per_atom": 42, "magnetic_order": "antiferromagnetic", "kind_of_order_is_decided_in_this_method": false}, "notes_on_the_results": {"notes": ["Holes: 61 mₑ at 7° from the normal to the ab plane, 70 along b and 1000 at 7° from a, with a harmonic mean of 95. Their density-of-states mass, with all bands and valleys, is 19.9 mₑ. At the edge's own wavevector, the next band of its spin lies 0.64 eV lower. Among the states within 0.1 eV of the edge, that vertical distance falls to about 0.62 eV.", "HSE06 puts a band edge in another valley, so the masses may differ from these.", "The gap of these bands, 1.23 eV, is well under HSE06's, 3.59, but HSE06 can overstate the gaps of such compounds, so either may be the nearer.", "The magnetic cell is twice as large as the crystal's primitive cell. That folds the bands, so the next band can be the same one, brought from another wavevector.", "The remaining notes are on the crystal's structure and ground state.", "The magnetic order is undecided, since the lowest states are too close to rank with confidence.", "The gap depends on the order: in r²SCAN and on the same k-points, another state, with a net moment of 1.0 μB per formula unit, has a gap that is 0.17 eV narrower.", "Without a U, the gap in r²SCAN of a compound with moments on an open d shell can be several times too narrow."], "on_the_method": {"known_error": "We have no test on magnets or on bands as narrow as its electrons' and holes', whose masses depend strongly on the functional, and whose real carriers often hop as small polarons."}}, "run_times": {"this_property": ["r²SCAN single point with band energies, 4 runs (30 atoms, 126 k-points, spin-polarised): from 69 s (bands at 320 k-points) to 2.0 min (bands at 61 k-points) on 16 vCPUs, summing to 5.8 min.", "BoltzTraP2, band interpolation and Boltzmann transport (30 atoms, 6 bands, 106 irreducible k-points): 2 s on 4 vCPUs (AMD EPYC).", "Together these used 92 vCPU-minutes."]}}